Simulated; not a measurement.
{"formula": "MnNi5Zn2", "space_group": "I4/mmm", "property": "orbital make-up of the electronic states", "method": {"name": "r²SCAN, with Löwdin's projections of the states", "program": "our DFT code", "known_error": "In our tests on 61 crystals, our DFT code and VASP agreed within 0.05 eV on a centre and 1 point on a share nine times in ten, but another choice of orbitals often changes a share by 10 to 60% of itself, and typically moves a centre by 0.1 eV, or by 0.3 for an early metal's d and 0.7 for a metal's p."}, "notes": ["Our DFT code projects the states on free atoms' orbitals, made orthogonal by Löwdin's method, and our own script averages over energy, so counts and shares are approximate.", "A shell's centre is the mean energy of the middle 80% of its filled states, over all its element's atoms, and its marks are the means around their 10% and 90% points. Its count includes its share of the bonds, so a formally empty shell has one too.", "In our tests against measurement (in arXiv:1505.05245 and arXiv:2007.11150), r²SCAN put the d states of Zn and Cd 1.6 to 3.2 eV too high.", "Energies are from the Fermi level, and states are counted down to −12 eV, or −17 for Zn 3d. A shell may have gaps between its marks, so its centre is a mean and needn't be a level. Weight in a distant band can pull a mark far out, and the centre too.", "Densities of states are of both spins, and are converged to about 5%, except beside narrow peaks and in dips. Those at the Fermi level are averaged over about 0.1 eV, so beside a steep edge they take in its tail.", "The rest of the states lies in shells that aren't named, such as most elements' outer s, or in no orbital, as between the atoms. Most metals' empty p shells aren't projected on, so their neighbours' counts and shares take in part of that weight.", "The remaining notes are on the crystal's structure and ground state.", "r²SCAN can give a metal moments that are too large, or that the real one lacks, and can choose the wrong order."], "values": {"filled_shells": {"Mn 3d": {"electrons_per_atom": 5.7, "centre_eV": -2.62, "lower_mark_eV": -4.4, "upper_mark_eV": -0.7}, "Ni 3d": {"electrons_per_atom": 8.9, "centre_eV": -1.91, "lower_mark_eV": -3.7, "upper_mark_eV": -0.7}, "Zn 3d": {"electrons_per_atom": 10.0, "centre_eV": -7.44, "lower_mark_eV": -8.0, "upper_mark_eV": -6.7}}, "states_at_the_fermi_level_per_eV_per_atom": 0.54, "mean_states_per_eV_per_atom_in_ranges_from_the_fermi_level": {"−1.5 to 0 eV": 1.84, "−0.3 to 0 eV": 0.64, "0 to 0.3 eV": 0.48, "0 to 1.5 eV": 0.4}, "shares_at_the_fermi_level_percent": {"Ni 3d": 66, "Mn 3d": 7, "Zn 3d": 1, "the rest": 26}, "states_at_the_fermi_level_per_eV_per_atom_of_its_element": {"Mn 3d": 0.32, "Ni 3d": 0.57, "Zn 3d": 0.015}}, "structure": {"cell": {"a": 3.654, "c": 13.666}, "sites": [["Mn", "2a", 0, 0, 0], ["Ni", "2b", 0, 0, 0.5], ["Ni", "8g", 0, 0.5, 0.1242], ["Zn", "4e", 0, 0, 0.2498]], "relaxed_in": "r²SCAN", "starting_structure": "a calculated one from the Alexandria database"}, "ground_state": {"method": "r²SCAN", "program": "our DFT code", "energy_above_hull_meV_per_atom": 38, "magnetic_order": "antiferromagnetic"}, "notes_on_the_results": {"notes": ["Within 1.5 eV of the Fermi level the density of states, per eV and atom and averaged over about 0.1 eV, is highest (3.04) at −1.25 eV. It stays above half of that from −1.53 to −0.53 eV, which reaches beyond those 1.5 eV. Within 1.5 eV of the Fermi level it is lowest (0.31) at +1.20 eV."]}, "run_times": {"this_property": ["Our DFT code, r²SCAN single point with density of states (16 atoms, 300 k-points, 1,620-point k-mesh for the density of states, spin-polarised): 85 s on 16 vCPUs (AMD EPYC)."]}}